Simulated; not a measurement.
{"formula": "LiInSnSe4", "space_group": "I-4", "property": "orbital make-up of the electronic states", "method": {"name": "r²SCAN+rVV10, with Löwdin's projections of the states", "program": "our DFT code", "known_error": "In our tests on 61 crystals, our DFT code and VASP agreed within 0.05 eV on a centre and 1 point on a share nine times in ten, but another choice of orbitals often changes a share by 10 to 60% of itself, and typically moves a centre by 0.1 eV, or by 0.3 for an early metal's d and 0.7 for a metal's p."}, "notes": ["Our DFT code projects the states on free atoms' orbitals, made orthogonal by Löwdin's method, and our own script averages over energy, so counts and shares are approximate.", "A shell's centre is the mean energy of the middle 80% of its filled states, over all its element's atoms, and its marks are the means around their 10% and 90% points. Its count includes its share of the bonds, so a formally empty shell has one too.", "Energies are from the valence-band top, and states are counted down to −17 eV. A shell may have gaps between its marks, so its centre is a mean and needn't be a level. Weight in a distant band can pull a mark far out, and the centre too.", "The shares of the highest filled and the lowest empty state are means over any states that are degenerate with them. Those within 0.3 eV can differ, since a flatter band nearby can outweigh that state.", "The rest of the states lies in shells that aren't named, such as most elements' outer s, or in no orbital, as between the atoms. Most metals' empty p shells aren't projected on, so their neighbours' counts and shares take in part of that weight.", "These states are calculated without spin–orbit coupling, which would split In 5p, Se 4p and Sn 5p.", "The remaining notes are on the crystal's structure and ground state.", "The gap in r²SCAN+rVV10 is typically 20 to 30% too narrow, by our tests."], "values": {"filled_shells": {"In 5s": {"electrons_per_atom": 1.0, "centre_eV": -5.7, "lower_mark_eV": -12.4, "upper_mark_eV": -3.8}, "In 5p": {"electrons_per_atom": 1.6, "centre_eV": null, "lower_mark_eV": null, "upper_mark_eV": -1.2}, "Sn 5s": {"electrons_per_atom": 1.2, "centre_eV": -7.56, "lower_mark_eV": -12.9, "upper_mark_eV": -5.9}, "Sn 5p": {"electrons_per_atom": 2.0, "centre_eV": null, "lower_mark_eV": null, "upper_mark_eV": -1.8}, "Se 4p": {"electrons_per_atom": 4.6, "centre_eV": -1.77, "lower_mark_eV": -4.4, "upper_mark_eV": -0.4}}, "shares_within_0.3_eV_of_the_valence_band_top_percent": {"Se 4p": 95, "In 5p": 1, "the rest": 3}, "shares_within_0.3_eV_of_the_conduction_band_bottom_percent": {"Se 4p": 48, "Sn 5s": 21, "In 5s": 7, "the rest": 24}, "shares_of_the_highest_filled_state_percent": {"Se 4p": 95, "Sn 5p": 1, "In 5p": 1, "the rest": 3}, "shares_of_the_lowest_empty_state_percent": {"Se 4p": 43, "Sn 5s": 20, "In 5s": 8, "the rest": 30}}, "structure": {"cell": {"a": 5.919, "c": 11.111}, "sites": [["Li", "2a", 0, 0, 0], ["In", "2b", 0, 0, 0.5], ["Sn", "2c", 0, 0.5, 0.25], ["Se", "8g", 0.2345, 0.2579, 0.8663]], "relaxed_in": "r²SCAN+rVV10", "starting_structure": "a calculated one, made by putting other elements into a structure from the Materials Project or the Crystallography Open Database and relaxing it with the learned potential PET-OMat"}, "ground_state": {"method": "r²SCAN+rVV10", "program": "our DFT code", "energy_above_hull_meV_per_atom": 30, "magnetic_order": "none"}, "notes_on_the_results": {"notes": ["Part of In 5p lies far down, among the s bands, which pull its lower mark down to −12.3 eV, and can pull its centre too, which comes out at −4.77 eV, so neither is given as a value.", "Part of Sn 5p lies far down, among the s bands, which pull its lower mark down to −12.1 eV, and can pull its centre too, which comes out at −4.55 eV, so neither is given as a value."]}, "run_times": {"this_property": ["Our DFT code, r²SCAN+rVV10 single point with density of states (7 atoms, 5×5×5 k-mesh, 11×11×11 k-mesh for the density of states): 23 s on 16 vCPUs (Intel Xeon)."]}}